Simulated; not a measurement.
{"material": "Im-3m W(110) on Fm-3m Pt(110)", "family": "joints between two conductors", "design": {"substrate": "Pt", "film": "W", "fit": 1}, "method": "One abrupt interface between two stoichiometric slabs in vacuum, at 0 K, with the film strained to the substrate. Indices are on the axes of each space group's standard setting. Each crystal was relaxed beforehand in r²SCAN+rVV10 in VASP. The learned potential PET-MAD ranked its faces and endings, and with D3 chose the arrangement, and but for magnetic metals and some other magnets set the film's thinning and inner displacements and each slab's far face, which DFT holds as they are. r²SCAN+rVV10 in our DFT code (PAW, 480 eV, dipole correction) relaxed up to 6 Å on each side of the interface, and the same atoms of each slab alone, for up to three pairs of endings. The values are those of the pair with the highest work of separation less the cost of its two cuts, which is the potential's less what the bare slabs gain in DFT.", "check_against_measurements": {"summary": "The works were compared with published values for 30 pairs. The 6 pairs of solid elements, whose values rest on estimated surface energies, were 0.27 J/m² off (root mean square), but the 24 of a metal on a carbide, nitride or boride, mostly measured as liquid drops and then raised by 28% (the median by which the solid metals' calculated surface energies exceed their liquids' measured surface tensions), were 1.3 J/m² too high on average, and their differences hardly beat predicting none (1.15 against 1.26 J/m²). The work functions of 41 faces, nearly all of elements, were 0.31 eV off, and 0.11 eV too low on average. Works between other compounds, and the distance, are unchecked. About a fifth of the library was added after this comparison: most of its magnets, ordered alloys and semimetals, every crystal of over 24 atoms, and those with Pr, Nd or a noble gas.", "properties": {"work of separation": {"bar": "missed, with an error in a change of 1.18 J/m², against a bar of 0.45 and 1.44 for predicting no change", "least_change_taken_as_resolved": "1.45 J/m²"}, "contact potential": {"bar": "missed, with an error in a change of 0.41 eV, against a bar of 0.30 and 0.82 for predicting no change", "least_change_taken_as_resolved": "0.45 eV"}}}, "warnings": ["Nothing tests how far the two crystals would react in time, or whether this interface could be grown. Other faces, endings or oxygen contents can give very different values."], "caution": "Some of these results are doubtful; see the notes after them.", "substrate": {"formula": "Pt", "space_group": "Fm-3m", "lattice_lengths_A": [3.935, 3.935, 3.935], "face": "(110)", "cells_in_the_ending": 1, "outer_planes_before_relaxing": "Pt, Pt at 1.4 Å, Pt at 2.8 Å", "bare_work_function_eV": 5.43}, "film": {"formula": "W", "space_group": "Im-3m", "lattice_lengths_A": [3.159, 3.159, 3.159], "face": "(110)", "cells_in_the_ending": 1, "outer_planes_before_relaxing": "W, W at 2.2 Å", "note": "The lattice lengths are the unstrained crystal's, and the bare levels the strained film's.", "bare_work_function_eV": 4.89}, "fit": "3 cells of W(110) on 2 of Pt(110), with [1-1-1] along [1-10], in 21.9 Å² and 36 atoms; the film is strained by +1.7% and +1.7% in the plane and −1.2% along its normal", "values": {"work_of_separation_J_per_m2": 5.9, "shortest_distance_across_A": 2.59, "contact_potential_eV": -0.54}, "standard_errors": {}, "definitions": {"work_of_separation_J_per_m2": "The energy to part the interface into two relaxed slabs, with the film still strained.", "shortest_distance_across_A": "The shortest distance between an atom of the substrate and one of the film.", "contact_potential_eV": "The film's work function less the substrate's, on the bare faces that join."}, "search": ["the learned potential PET-MAD, with D3's dispersion, relaxed 32 placings, and has a work of separation of 5.89 J/m² for this one"], "other_endings": [], "bonding": "shortest distance across 2.59 Å (W–Pt, the film's atom first); contacts within 1.17 times their covalent radii and 0.7 Å of both atoms' shortest: W–Pt 41.1 per nm² at 2.59–2.78 Å", "structure": {"cell_A": [[2.783, 0.0, 0.0], [0.0, 7.871, 0.0], [0.0, 0.0, 38.4]], "symbols": "Pt Pt Pt Pt Pt Pt Pt Pt Pt Pt Pt Pt Pt Pt Pt Pt Pt Pt W W W W W W W W W W W W W W W W W W", "substrate_atoms": 18, "positions_from_the_learned_potential_A": [[0.01, 0.0, 7.16], [1.4, 1.97, 8.33], [0.0, 0.0, 9.83], [1.39, 1.97, 11.22], [0.0, 0.0, 12.58], [1.41, 1.96, 14.09], [0.04, 0.37, 15.74], [1.01, 1.74, 18.12], [0.08, 7.07, 18.32], [0.01, 3.94, 7.16], [1.4, 5.9, 8.33], [0.0, 3.94, 9.83], [1.39, 5.9, 11.22], [0.0, 3.94, 12.58], [1.38, 5.92, 13.84], [0.01, 3.76, 15.53], [1.42, 5.94, 16.33], [2.17, 4.23, 18.23], [2.46, 4.67, 31.24], [1.54, 5.99, 29.13], [2.46, 4.68, 26.92], [1.54, 5.99, 24.71], [2.47, 4.68, 22.51], [1.53, 5.97, 20.34], [1.54, 2.05, 31.24], [0.61, 3.37, 29.13], [1.53, 2.06, 26.92], [0.61, 3.37, 24.72], [1.55, 2.06, 22.52], [0.68, 3.36, 20.33], [0.61, 7.3, 31.24], [2.46, 0.74, 29.13], [0.61, 7.3, 26.92], [2.46, 0.74, 24.71], [0.61, 7.31, 22.49], [2.46, 0.81, 20.32]], "relaxed_positions_A": [[0.01, 0.0, 7.16], [1.4, 1.97, 8.33], [0.0, 0.0, 9.83], [1.39, 1.97, 11.22], [0.0, 0.0, 12.58], [1.39, 1.99, 14.08], [-0.02, 0.61, 15.89], [1.1, 1.78, 18.18], [0.1, 7.11, 18.35], [0.01, 3.94, 7.16], [1.4, 5.9, 8.33], [0.0, 3.94, 9.83], [1.39, 5.9, 11.22], [0.0, 3.94, 12.58], [1.37, 5.92, 13.84], [-0.02, 3.86, 15.51], [1.42, 6.09, 16.31], [2.17, 4.32, 18.21], [2.47, 4.69, 31.24], [1.54, 6.0, 29.12], [2.46, 4.69, 26.92], [1.54, 6.01, 24.72], [2.47, 4.7, 22.51], [1.54, 6.0, 20.33], [1.54, 2.07, 31.24], [0.61, 3.38, 29.12], [1.54, 2.07, 26.92], [0.61, 3.39, 24.72], [1.55, 2.09, 22.53], [0.69, 3.4, 20.3], [0.61, 7.31, 31.24], [2.47, 0.76, 29.12], [0.61, 7.32, 26.92], [2.47, 0.76, 24.72], [0.62, 7.33, 22.51], [2.48, 0.84, 20.34]], "largest_force_eV_per_A": 0.036}, "notes_on_the_results": {"warnings": ["The joined cell has rearranged, moving an atom of Pt in Pt by 1.5 Å, and another search could end elsewhere.", "In the joined cell, through much of the slab of Pt, some distances between neighbours have changed by about 0.5 Å beyond any strain, so it may no longer have the structure that is named."]}, "run_times": ["structure search with the learned potential PET-MAD and D3 (36 atoms): 91 s on 16 vCPUs (AMD EPYC).", "r²SCAN+rVV10 relaxation of a slab in our DFT code, 3 runs (18 to 36 atoms): 27 to 103 s each on 16 vCPUs (AMD EPYC, Intel Xeon).", "r²SCAN+rVV10 single point of a slab in our DFT code, 3 runs (18 to 36 atoms): 12 to 72 s each on 16 vCPUs (AMD EPYC, Intel Xeon)."]}